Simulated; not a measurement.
{"subject": "Segregation of Ti to the coincidence interface of Mo(110) with Ti(0001)", "series": ["Guests at the coincidence interface of Mo(110) with Ti(0001), in which the guest changes", "Ti at the interfaces of Mo (bcc), in which the other material or the faces that meet changes"], "method": "Plane-wave PAW r²SCAN, at a cutoff of 450 eV, with no spin–orbit coupling, zero-point energy or entropy. The periodic cell has 146 sites and one guest for every 1.05 nm² of the interface, 7.7 Å from its images. Its size is fixed, and its second interface, whose atoms are held, is 13.4 Å away across the Mo. The learned potential PET-MAD proposed forms at the interface from 45 starts. r²SCAN relaxed 17 of those forms, mostly the likeliest to be lowest. The perfect crystal, in a cell of 128 sites, was searched likewise. The starts had the guest both on sites and in holes, and an atom that it replaces goes to the perfect crystal. A guest beside a vacancy wasn't tried, and a large one may lie lower there. Nor was it tried on the sites of the Ti or inside that, where it may lie lower. Relaxations ran to 0.015 eV/Å, looser than the program's default, on 3 k-points with a Gaussian smearing of 0.25 eV. Each energy is a single point on 24 k-points, at a smearing of 0.15 eV, with a search for lower electronic states, extrapolated to no smearing. In those the program solves a few k-points and interpolates to the rest, which isn't its default, and the search's trials take a coarser mesh. The other cells' meshes are about as dense. The other methods are such single points on r²SCAN's lowest structures, scaled to their own volume of Mo: PBEsol (330 eV, lengths × 0.9932) and RPBE (330 eV, lengths × 1.008). Neighbours are an element's atoms up to 1.25 times as far as its nearest. A Bader charge is left out where the program warned that the basins are ill-defined. A segregation energy is a form's energy less that of the guest's lowest form in the perfect crystal, so a negative one means that the interface binds it. Whether the guest would dissolve or precipitate isn't tested.", "known_errors": "In our tests on 6 cases at interfaces, twice the area moved the lowest segregation energy by 0.04 eV on average (8% of the mean size, and at most 0.11 eV), and the change in the work of separation by 0.07 eV on average (8% of the mean size, and at most 0.18 eV). Harder searches on other potentials found a form over 0.05 eV lower, in the bulk or at the interface, in none of 20 random cases, and on the faces in 4 of 20. None of those tests had a compound wire or SiO2. ", "lab_check": "Too few measurements could be compared to pass or fail our segregation energies at interfaces. Against the only one, a loosely measured enthalpy at Al's interface with Al₂O₃, r²SCAN bound the guest too weakly, by 57% of the measured size.", "clean_interface": {"method": "r²SCAN", "surface_cells_of_wire_and_partner": [15, 14], "angle_between_their_shortest_lattice_vectors_deg": 0.4, "wire_strain_percent": 0, "partner_principal_strains_percent": [1.4, -0.6], "wire_thickness_A": 13.4, "partner_thickness_A": 9.2, "wire_atoms_in_a_full_layer": 15, "wire_atoms_added_at_the_interface": 0, "wires_outer_layers": [{"atoms": 15, "spacing_from_the_partners_first_layer_A": 2.27}], "pairs_across_the_interface": {"Mo-Ti": {"shortest_A": 2.65, "within_3.77_A": {"pairs_per_nm2": 53.2, "mean_A": 3.0}}}, "work_of_separation_J_m2": 4.78, "work_of_parting_one_layer_within_the_wire_J_m2": 5.77, "partner": "Every layer of it has distorted, by 0.18 to 0.34 Å.", "found_by": "learned potentials' searches over translations and the number of the wire's atoms, with the lowest forms relaxed in r²SCAN. The orientation and termination were chosen, and the interface was kept sharp."}, "doubts": ["Some of these results are doubtful; see the notes after them."], "in_the_perfect_crystal": [{"form": "in place of Mo", "r²SCAN": {"site_without_the_guest": {"neighbours": "14 Mo at a mean 2.91 Å", "Voronoi_volume_A3": 15.6}, "guest_to_neighbours_A": {"Mo": [2.74, 2.74, 2.74, 2.74, 2.74, 2.74, 2.74, 2.74, 3.14, 3.14, 3.14, 3.14, 3.14, 3.14]}, "guest_Voronoi_volume_A3": 15.8, "largest_move_of_the_host_A": 0.01, "guest_Bader_charge_e": 1.2, "guest_Hirshfeld_moment_muB": 0.0}, "PBEsol": {"guest_Hirshfeld_moment_muB": 0.0}, "RPBE": {"guest_Hirshfeld_moment_muB": 0.0}}], "at_the_interface": [{"form": "on a site of Mo, whose atom it has pushed into a hole, 1.1 Å from the plane", "such_places_per_nm2": 0.95, "note": "The guest or the wire has displaced an atom of the other material, so the interface is no longer sharp.", "r²SCAN": {"site_without_the_guest": {"neighbours": "4 Ti at a mean 3.00 Å and 10 Mo at a mean 2.89 Å", "Voronoi_volume_A3": 15.7}, "guest_to_neighbours_A": {"Mo": [2.72, 2.75, 2.75, 2.76, 2.76, 2.76, 2.76, 3.11, 3.11, 3.14, 3.15], "Ti": [2.89, 2.98, 3.07]}, "guest_Voronoi_volume_A3": 15.9, "largest_move_of_the_host_but_for_the_pushed_atom_A": 2.41, "guest_Hirshfeld_moment_muB": 0.04, "segregation_energy_eV": -0.31}}, {"form": "in place of Mo, 3.4 Å from the plane", "such_places_per_nm2": 0.95, "r²SCAN": {"site_without_the_guest": {"neighbours": "14 Mo at a mean 2.90 Å", "Voronoi_volume_A3": 15.5}, "guest_to_neighbours_A": {"Mo": [2.71, 2.72, 2.73, 2.73, 2.74, 2.74, 2.75, 2.76, 3.11, 3.11, 3.12, 3.14, 3.15, 3.16]}, "guest_Voronoi_volume_A3": 15.7, "largest_move_of_the_host_A": 0.04, "guest_Bader_charge_e": 1.19, "guest_Hirshfeld_moment_muB": 0.0, "segregation_energy_eV": 0.18}, "PBEsol": {"guest_Hirshfeld_moment_muB": 0.0}, "RPBE": {"guest_Hirshfeld_moment_muB": 0.0}}, {"form": "in place of Mo, 3.4 Å from the plane", "such_places_per_nm2": 0.95, "r²SCAN": {"site_without_the_guest": {"neighbours": "14 Mo at a mean 2.90 Å", "Voronoi_volume_A3": 15.6}, "guest_to_neighbours_A": {"Mo": [2.72, 2.72, 2.73, 2.73, 2.74, 2.75, 2.75, 2.76, 3.11, 3.12, 3.12, 3.14, 3.14, 3.16]}, "guest_Voronoi_volume_A3": 15.7, "largest_move_of_the_host_A": 0.04, "guest_Bader_charge_e": 1.19, "guest_Hirshfeld_moment_muB": 0.0, "segregation_energy_eV": 0.19}}, {"form": "in place of Mo, 3.4 Å from the plane", "such_places_per_nm2": 0.95, "r²SCAN": {"site_without_the_guest": {"neighbours": "14 Mo at a mean 2.90 Å", "Voronoi_volume_A3": 15.5}, "guest_to_neighbours_A": {"Mo": [2.71, 2.72, 2.72, 2.72, 2.73, 2.75, 2.76, 2.77, 3.1, 3.11, 3.13, 3.13, 3.15, 3.17]}, "guest_Voronoi_volume_A3": 15.7, "largest_move_of_the_host_A": 0.05, "guest_Hirshfeld_moment_muB": 0.0, "segregation_energy_eV": 0.19}}, {"form": "in place of Mo, 3.4 Å from the plane", "such_places_per_nm2": 0.95, "r²SCAN": {"site_without_the_guest": {"neighbours": "14 Mo at a mean 2.90 Å", "Voronoi_volume_A3": 15.5}, "guest_to_neighbours_A": {"Mo": [2.71, 2.71, 2.72, 2.72, 2.73, 2.74, 2.77, 2.77, 3.11, 3.12, 3.12, 3.12, 3.16, 3.16]}, "guest_Voronoi_volume_A3": 15.7, "largest_move_of_the_host_A": 0.04, "guest_Hirshfeld_moment_muB": 0.0, "segregation_energy_eV": 0.19}}, {"form": "in place of Mo, 3.4 Å from the plane", "such_places_per_nm2": 0.95, "r²SCAN": {"site_without_the_guest": {"neighbours": "14 Mo at a mean 2.90 Å", "Voronoi_volume_A3": 15.5}, "guest_to_neighbours_A": {"Mo": [2.71, 2.72, 2.72, 2.73, 2.73, 2.75, 2.76, 2.78, 3.11, 3.12, 3.13, 3.13, 3.15, 3.17]}, "guest_Voronoi_volume_A3": 15.7, "largest_move_of_the_host_A": 0.04, "guest_Bader_charge_e": 1.19, "guest_Hirshfeld_moment_muB": 0.0, "segregation_energy_eV": 0.19}}, {"form": "in place of Mo, 3.4 Å from the plane", "such_places_per_nm2": 0.95, "r²SCAN": {"site_without_the_guest": {"neighbours": "14 Mo at a mean 2.90 Å", "Voronoi_volume_A3": 15.5}, "guest_to_neighbours_A": {"Mo": [2.7, 2.72, 2.74, 2.74, 2.74, 2.75, 2.75, 2.76, 3.11, 3.12, 3.12, 3.14, 3.14, 3.16]}, "guest_Voronoi_volume_A3": 15.7, "largest_move_of_the_host_A": 0.05, "guest_Hirshfeld_moment_muB": 0.0, "segregation_energy_eV": 0.19}}, {"form": "in place of Mo, 3.4 Å from the plane (the tightest site)", "such_places_per_nm2": 0.95, "r²SCAN": {"site_without_the_guest": {"neighbours": "14 Mo at a mean 2.90 Å", "Voronoi_volume_A3": 15.5}, "guest_to_neighbours_A": {"Mo": [2.66, 2.73, 2.74, 2.75, 2.75, 2.75, 2.75, 2.76, 3.1, 3.12, 3.13, 3.14, 3.14, 3.15]}, "guest_Voronoi_volume_A3": 15.7, "largest_move_of_the_host_A": 0.05, "guest_Hirshfeld_moment_muB": 0.0, "segregation_energy_eV": 0.21}}, {"form": "in place of Mo, 1.1 Å from the plane (the roomiest site)", "such_places_per_nm2": 0.95, "r²SCAN": {"site_without_the_guest": {"neighbours": "10 Mo at a mean 2.91 Å and 4 Ti at a mean 3.09 Å", "Voronoi_volume_A3": 16.4}, "guest_to_neighbours_A": {"Mo": [2.73, 2.73, 2.75, 2.76, 2.76, 2.77, 3.13, 3.13, 3.19, 3.2], "Ti": [2.81, 2.84, 3.34, 3.39]}, "guest_Voronoi_volume_A3": 16.7, "largest_move_of_the_host_A": 0.09, "guest_Hirshfeld_moment_muB": 0.0, "segregation_energy_eV": 0.43}}], "lowest_form": {"segregation_energy_eV": {"r²SCAN": 0.18, "PBEsol": 0.17, "RPBE": 0.17}, "agreement": "The methods agree on the sign. In r²SCAN, PBEsol and RPBE the guest prefers the bulk. They span 0.01 eV, or 6% of the largest."}, "cohesion": {"method": "The cell is parted between its two materials by 13 Å of vacuum, with a dipole correction, and relaxed. The change in the work of separation is the guest's energy on the faces less that in its lowest form at the interface (Rice and Wang's measure), so a positive one strengthens it and a negative one embrittles it. This is ideal brittle parting, with no plasticity, and it matters only as far as the guest gathers there. r²SCAN relaxed 3 of the potential's forms on the faces. The two materials stay joined at the cell's second interface.", "lab_check": "This sort missed its lab check, of the sign of a guest's effect on adhesion. With the guest in the lowest form that counted on either face, r²SCAN (in some cases r²SCAN+rVV10) had the right sign in 12 of 13 cases where it lowers a measured adhesion, and in 6 of 11 where it raises one (3 of 11 before we found values on oxides' faces unsound, and stopped counting them). With the guest kept on the wire's face those were 9 of 13 and 9 of 11. Most of the measurements are loose, and a bare face can be far more reactive than a real one.", "doubts": ["Some of these results are doubtful; see the notes after them."], "with_the_guest_on_the_face_of_the_wire": {"form": "in place of Mo, in the outermost plane of the face of Mo", "r²SCAN": {"site_without_the_guest": {"neighbours": "10 Mo at a mean 2.87 Å"}, "guest_to_neighbours_A": {"Mo": [2.74, 2.74, 2.77, 2.77, 2.77, 2.77, 3.13, 3.13, 3.13, 3.13]}, "largest_move_of_the_host_A": 0.05, "guest_Bader_charge_e": 1.06, "guest_Hirshfeld_moment_muB": 0.0, "change_in_work_function_eV": -0.01, "segregation_energy_eV": -0.08}, "PBEsol": {"guest_Hirshfeld_moment_muB": 0.0}, "RPBE": {"guest_Hirshfeld_moment_muB": 0.0}, "change_in_work_of_separation_eV_per_guest": {"r²SCAN": -0.26, "PBEsol": -0.26, "RPBE": -0.24}, "at_this_coverage": {"r²SCAN": {"J_m2": -0.04, "percent_of_the_clean_work": -0.8}}, "agreement": "The methods agree on the sign. In r²SCAN, PBEsol and RPBE it lowers the work of separation of the interface. They span 0.02 eV, or 8% of the largest."}, "with_the_guest_on_the_face_of_the_other_material": {"form": "added, 1.8 Å beyond the outermost plane of the face of Ti", "r²SCAN": {"guest_to_neighbours_A": {"Ti": [2.33]}, "largest_move_of_the_host_A": 0.47, "guest_Hirshfeld_moment_muB": 1.52, "change_in_work_function_eV": -0.39, "segregation_energy_eV": 1.54}, "PBEsol": {"guest_Hirshfeld_moment_muB": 1.36}, "RPBE": {"guest_Hirshfeld_moment_muB": 1.3}, "change_in_work_of_separation_eV_per_guest": {"r²SCAN": 1.36, "PBEsol": 1.44, "RPBE": 1.36}, "at_this_coverage": {"r²SCAN": {"J_m2": 0.21, "percent_of_the_clean_work": 4.3}}, "agreement": "The methods agree on the sign. In r²SCAN, PBEsol and RPBE it raises the work of this parting, which isn't the easiest. They span 0.08 eV, or 6% of the largest."}, "notes_on_the_results": {"doubts": ["In r²SCAN and RPBE, on the faces, the cell without the guest is magnetic, which may be an artefact."]}}, "structure": {"about": "The lowest form at the interface, relaxed in r²SCAN, in Å, from the guest outwards. The interface is normal to z.", "cell": [[0.0, 7.718, 0.0], [-13.643, 0.0, 0.0], [-0.46, 0.285, 22.588]], "atoms": "Ti 0.00 0.00 0.00; Mo 0.94 1.27 -2.21; Mo -2.72 -0.05 -0.01; Mo -0.91 2.57 -0.02; Mo -0.90 -1.33 -2.22; Mo 0.92 -2.58 0.02; Mo 0.93 1.35 2.20; Mo -0.89 -1.30 2.25; Mo 2.76 -0.01 0.03; Mo -1.80 1.25 -2.20; Mo 1.81 -1.21 2.22; Mo -1.78 1.25 2.23; Mo 1.84 -1.31 -2.19; Mo 1.83 2.56 0.03; Mo -1.80 -2.60 -0.02; Mo -3.61 2.52 0.01; Mo 0.02 3.83 -2.21; Mo 0.02 -0.03 -4.42; Mo 3.66 1.26 -2.19; Mo -3.64 -1.32 -2.20; Mo -3.62 -1.36 2.22; Mo 0.03 3.88 2.21; Mo 3.65 -2.59 0.05; Mo 3.65 1.31 2.25; Ti -0.27 0.72 4.50; Ti 0.71 -2.09 4.49; Mo -0.90 2.55 -4.42; Mo -2.71 3.81 2.24; Mo -4.54 1.18 2.21; Mo -2.73 3.83 -2.21; Mo 2.74 -3.80 2.24; Mo -2.72 -0.03 -4.43; Mo -4.55 1.26 -2.21; Ti 2.63 0.21 4.50; Mo 2.76 -0.03 -4.43; Mo 0.94 -2.61 -4.42; Mo 4.57 2.56 0.05; Mo 2.75 -3.88 -2.19; Mo -4.53 -2.63 0.02; Mo 4.57 -1.32 -2.19; Mo 4.56 -1.29 2.27; Ti -2.31 -1.17 4.60; Mo 1.84 2.54 -4.42; Mo -5.43 -0.05 0.03; Mo -1.81 -2.60 -4.41; Mo 5.47 -0.03 0.05; Ti 1.68 2.90 4.47; Ti -3.34 1.76 4.52; Ti -1.28 3.64 4.59; Ti 3.58 -2.46 4.50; Mo -3.63 2.54 -4.43; Mo 3.66 -2.60 -4.43; Mo 0.92 1.27 -6.61; Mo -0.89 -1.34 -6.61; Mo -6.35 2.53 0.04; Mo 4.57 2.55 -4.43; Mo -6.36 -1.32 -2.19; Mo 6.38 1.25 -2.19; Mo -4.54 -2.61 -4.43; Mo -6.34 -1.38 2.25; Ti 1.04 -0.19 6.79; Mo 6.38 1.22 2.26; Mo 6.39 -2.61 0.05; Ti 4.54 2.60 4.50; Ti -5.29 -0.38 4.49; Mo -5.43 3.74 2.23; Mo -1.79 1.23 -6.63; Ti -4.33 -3.12 4.50; Mo 1.82 -1.30 -6.64; Mo -5.45 3.82 -2.20; Mo -5.45 -0.04 -4.44; Mo 5.47 3.83 -2.19; Mo 5.47 -0.03 -4.43; Mo 5.47 3.83 2.26; Ti 5.49 -0.05 4.50; Ti -1.96 0.63 6.81; Ti -0.93 -2.22 6.83; Ti 0.09 2.62 6.80; Mo 0.01 -3.89 -6.60; Ti 2.02 -2.96 6.79; Mo -3.62 -1.34 -6.65; Mo 3.65 1.27 -6.66; Ti 3.01 2.01 6.80; Ti 3.97 -0.73 6.82; Ti -6.25 2.32 4.50; Ti -3.94 -1.58 6.83; Mo -4.54 1.24 -6.66; Mo -6.36 2.54 -4.44; Mo 2.74 -3.87 -6.65; Mo -2.71 -3.92 -6.64; Ti -2.98 3.40 6.82; Mo 4.56 -1.30 -6.67; Mo 6.38 -2.60 -4.44; Ti 6.44 -2.72 4.51; Ti -4.87 1.15 6.83; Mo 0.01 -0.04 -8.87; Ti 4.93 -3.44 6.83; Ti 5.90 1.57 6.82; Ti -0.28 0.84 9.15; Mo -2.72 -0.11 -8.82; Mo -0.90 2.51 -8.86; Mo 2.74 0.05 -8.84; Mo 0.91 -2.58 -8.86; Mo -6.36 -1.33 -6.68; Mo 6.38 1.26 -6.68; Ti 0.74 -1.92 9.14; Mo 1.83 2.59 -8.84; Mo -1.81 -2.66 -8.83; Mo -5.45 -3.91 -6.67; Mo 5.47 -3.88 -6.68; Ti 2.62 0.34 9.13; Ti -2.33 -1.14 9.16; Ti -6.78 -1.13 6.82; Ti -5.82 3.88 6.83; Ti 1.69 3.07 9.13; Mo -3.62 2.44 -8.85; Ti -3.30 1.67 9.17; Mo 3.64 -2.52 -8.87; Ti -1.31 3.69 9.14; Ti 3.58 -2.38 9.14; Mo -4.52 -2.69 -8.87; Mo 4.55 2.61 -8.88; Mo -5.43 -0.09 -8.88; Mo 5.47 0.01 -8.89; Ti 4.53 2.62 9.14; Ti -5.25 -0.52 9.17; Ti -4.26 -3.26 9.18; Ti 5.50 -0.08 9.14; Mo -6.35 2.51 -8.89; Ti -1.52 0.47 -11.13; Mo 6.38 -2.60 -8.89; Ti 1.57 -0.60 -11.14; Ti -6.22 2.22 9.15; Ti 0.54 2.33 -11.21; Ti -0.49 -2.46 -11.22; Ti 6.46 -2.78 9.14; Ti -3.46 -1.68 -11.10; Ti 3.51 1.58 -11.12; Ti -2.49 3.30 -11.10; Ti 2.55 -3.41 -11.12; Ti -4.41 1.01 -11.11; Ti 4.46 -1.11 -11.13; Ti -6.32 -1.38 -11.12; Ti 6.37 1.27 -11.12; Ti -5.36 3.68 -11.12; Ti 5.42 -3.79 -11.13"}, "notes_on_the_results": {"doubts": ["A form at the interface that relaxed about 0.4 eV lower isn't counted, since in it the materials mixed."]}, "run_times": ["relaxations with the learned potential PET-MAD, which propose the guest's sites, 3 runs (128 to 146 atoms): 99 to 172 s each on 16 vCPUs (AMD EPYC, Intel Xeon).", "r²SCAN relaxation, 24 runs (128 to 147 atoms): 177 to 880 s each on 8 vCPUs (AMD EPYC, AMD EPYC 9755, Intel Xeon).", "r²SCAN single point, with a search for lower electronic states, in the DFT code, 2 runs (128 to 146 atoms): 340 to 930 s each on 16 vCPUs (AMD EPYC).", "r²SCAN single point, with a search for lower electronic states, in the DFT code, 2 runs (128 to 146 atoms): 35 to 49 s each on one H200.", "PBEsol stresses of the perfect crystal, for its lattice, in the DFT code (1 atoms): 5 s on 16 vCPUs (AMD EPYC).", "PBEsol single point, with a search for lower electronic states, in the DFT code, 3 runs (128 to 146 atoms): 19 to 29 s each on one H200.", "RPBE stresses of the perfect crystal, for its lattice, in the DFT code (1 atoms): 4 s on 16 vCPUs (AMD EPYC).", "RPBE single point, with a search for lower electronic states, in the DFT code, 2 runs (128 to 146 atoms): 19 to 21 s each on one H200.", "RPBE single point, with a search for lower electronic states, in the DFT code, 6 runs (128 to 147 atoms): 17 to 34 s each on one H100.", "r²SCAN single point, with a search for lower electronic states, in the DFT code, 13 runs (146 to 147 atoms): 53 to 176 s each on one H100.", "PBEsol single point, with a search for lower electronic states, in the DFT code, 5 runs (146 to 147 atoms): 20 to 158 s each on one H100.", "r²SCAN relaxation (146 atoms): 26 s on one H200.", "r²SCAN relaxation, 6 runs (146 to 147 atoms): 28 to 54 s each on one H100."]}